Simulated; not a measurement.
{"formula": "InGa4Al", "space_group": "C2/m", "property": "plasma frequency and Fermi velocity", "method": {"name": "r²SCAN", "program": "The DFT code and BoltzTraP2 26.3.1", "known_error": "In our tests on 28 metals, its plasma frequencies missed the measured ones by 13% in the median and were mostly too high, most of all in the magnets Fe and FeSn, at 1.7 and 2.6 times the measured."}, "notes": ["BoltzTraP2 interpolated the bands from 5257 irreducible k-points. The sums over the Fermi surface are at 300 K, without spin–orbit coupling. The plasma frequency is Drude's, unscreened. All electrons are taken to have one mean free path λ, which isn't calculated. Correlations that make electrons heavier are left out."], "caution": "The crystal's structure or ground state is in some doubt; see the notes after the results.", "values": {"plasma_frequency_eV": 7.01, "rms_fermi_velocity_1e5_m_per_s": 11.2, "resistivity_times_mean_free_path_1e-16_ohm_m2": 11.9, "lowest_plasma_frequency_eV": 5.76, "highest_plasma_frequency_eV": 7.6, "resistivity_times_mean_free_path_along_best_axis_1e-16_ohm_m2": 10.2, "resistivity_times_mean_free_path_along_worst_axis_1e-16_ohm_m2": 16.6}, "structure": {"cell": {"a": 12.581, "b": 9.331, "c": 4.261, "beta": 96.8}, "sites": [["In", "4i", 0.1206, 0, -0.0424], ["Ga", "4g", 0, 0.2619, 0], ["Ga", "4i", 0.2609, 0, 0.4974], ["Ga", "8j", 0.1325, 0.2554, 0.5231], ["Al", "4i", 0.385, 0, 0.03]], "relaxed_in": "r²SCAN", "starting_structure": "a calculated one from the Alexandria database"}, "ground_state": {"method": "r²SCAN", "program": "dft", "energy_above_hull_meV_per_atom": 80, "magnetic_order": "none"}, "notes_on_the_results": {"notes": ["The plasma frequency is 7.60 eV at 17° from [10−1], 7.53 along b and 5.76 at 35° from the normal to the ab plane, with a root mean square of 7.01. On their own k-mesh, these sums have 0.31 states per eV and atom at the Fermi level.", "The resistivity times λ is 10.2 × 10⁻¹⁶ Ω m² at 18° from [10−1], 10.5 along b and 16.6 at 35° from [101], with a harmonic mean of 11.9.", "The remaining notes are on the crystal's structure and ground state.", "The crystal's relaxation moved far from the starting structure."]}, "run_times": {"this_property": ["r²SCAN single point with band energies, 11 runs (12 atoms, 189 k-points): from 13 s (bands at 271 k-points) to 2.4 min (bands at 1,752 k-points) on 16 vCPUs, summing to 12 min.", "BoltzTraP2, band interpolation and Boltzmann transport, 4 runs (12 atoms, 8 bands): from 10 s (97 irreducible k-points) to 30 s (1,928 irreducible k-points) on 4 vCPUs (AMD EPYC), summing to 71 s.", "BoltzTraP2, band interpolation and Boltzmann transport (12 atoms, 8 bands, 5,257 irreducible k-points): 73 s on 32 vCPUs (Intel Xeon).", "Together these used 4.0 vCPU-hours."]}}